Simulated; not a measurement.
{"formula": "CdSb", "space_group": "Pbca", "property": "the elastic constants, and the bulk, shear and Young's moduli", "method": {"name": "small strains, starting from the crystal as relaxed in revPBE", "program": "our DFT code", "run_in": "revPBE", "as_run": ["Our DFT code strained the relaxed crystal, in revPBE."], "in_general": "The cell is strained slightly along each independent direction, its atoms are relaxed, and the elastic constants are read from the stresses, in the ground state's own method and magnetic order. The moduli are Hill's means for a dense polycrystal at 0 K. They say how a perfect crystal gives at first, and nothing of when it yields or breaks. Our DFT code, VASP or ABINIT gives the forces and stresses, and our own scripts fit the constants to them. Outside our DFT code they also relax the atoms, and they correct VASP's stress for its cutoff."}, "notes": ["Our DFT code strained the relaxed crystal, in revPBE."], "structure": {"cell": {"a": 6.671, "b": 8.496, "c": 8.815}, "sites": [["Cd", "8c", 0.0478, 0.1225, 0.1338], ["Sb", "8c", 0.1381, 0.5725, 0.8971]], "relaxed_in": "revPBE", "starting_structure": "a measured one from the Crystallography Open Database"}, "values": {"bulk_modulus_in_GPa": 35, "shear_modulus_in_GPa": 17, "Young's_modulus_in_GPa": 43}, "notes_on_the_results": {"notes": ["Elastic constants in GPa (atoms relaxed under strains of about 1%, x along a and y in the plane of a and b): C₁₁ = 50.1, C₁₂ = 26.8, C₁₃ = 22.1, C₂₂ = 62.7, C₂₃ = 23.4, C₃₃ = 57.6, C₄₄ = 13.0, C₅₅ = 21.3, C₆₆ = 17.6.", "A polycrystal, by Hill's mean: bulk modulus 34.8 GPa, shear modulus 16.6 GPa, Young's modulus 43.0 GPa, Poisson's ratio 0.29."]}, "run_times": {"this_calculation": ["Our DFT code, revPBE relaxation in a fixed cell for the elastic constants, 6 runs (16 atoms, 640 k-points): from 1.8 min (4 steps) to 6.5 min (5 steps) on 16 vCPUs, summing to 28 min."]}}